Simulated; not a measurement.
{"formula": "Pd3Zn5", "space_group": "Cmmm", "property": "surface energy and work function", "of": {"face": "(1 1 0)", "terminations": ["2 Zn, with Pd at 1.15 Å beneath it as cut", "Pd, with Zn at 0.33 Å beneath it as cut"]}, "method": {"name": "r²SCAN on a slab", "program": "dft", "known_error": "In our r²SCAN tests, work functions were 0.2 eV too low on average and up to 0.7 (37 faces of 16 crystals), and five elements' mean surface energies within 21% of measurement; compounds' are untested."}, "notes": ["The surface stress is rough: in our test on one face of a metal, it went from 0.8 to 1.9 N/m with the mesh and the thickness.", "The cut breaks 33.0 Pd–Zn (2.57 to 2.76 Å) and 23.6 Zn–Zn (2.64 to 2.90 Å) bonds per nm², for the two new faces together.", "The slab's two sides differ, so its energy and stress are their means, and any pair of numbers is in the order of the terminations.", "The slab is bare and stoichiometric. A learned potential (PET-OMat) chose its cut and starting positions, from which r²SCAN relaxed it, with its middle held. A reconstruction may have been missed, and no other thickness was tried."], "caution": "The crystal's structure or ground state is in some doubt; see the notes after the results.", "structure": {"cell": {"a": 7.423, "b": 7.535, "c": 4.006}, "sites": [["Pd", "2a", 0, 0, 0], ["Pd", "4h", 0.2833, 0, 0.5], ["Zn", "2b", 0.5, 0, 0], ["Zn", "4e", 0.25, 0.25, 0], ["Zn", "4j", 0, 0.2211, 0.5]], "relaxed_in": "r²SCAN", "starting_structure": "a calculated one from the Alexandria database", "slab": {"atoms": 24, "thickness_A": 15.9, "surface_cell": {"a": 4.01, "b": 5.29, "gamma": 90.0}}}, "values": {"mean_surface_energy_J_per_m2": 1.37, "work_function_eV": [4.1, 4.39], "mean_tensile_surface_stress_averaged_over_directions_N_per_m": 1.1, "outer_atoms_move_out_from_slab_middle_A": [{"Zn": -0.13}, {"Pd": -0.29}]}, "ground_state": {"method": "r²SCAN", "program": "dft", "energy_above_hull_meV_per_atom": 18, "magnetic_order": "none"}, "notes_on_the_results": {"notes": ["Another cut of this face gives 1.38 J/m².", "The remaining notes are on the crystal's structure and ground state.", "Learned potentials relaxed some other structures of this formula and put them higher, and DFT didn't calculate them, so one may still be lower."]}, "run_times": {"this_property": ["The learned potential PET-OMat, first guess at the structure, which DFT may not use (8 atoms): 11 s on 4 vCPUs (AMD EPYC).", "The learned potential PET-OMat, screening and relaxations of candidate slabs, 3 runs (at most 112 atoms): from 24 s (1 face) to 4.4 min (12 faces) on 16 vCPUs (AMD EPYC), summing to 5.9 min.", "r²SCAN relaxation in a fixed cell, 4 runs (cell with vacuum): from 33 s (40 atoms, 28 k-points, 4 steps) to 66 s (48 atoms, 35 k-points, 5 steps) on 16 vCPUs (AMD EPYC), summing to 2.9 min.", "r²SCAN single point, 8 runs: from 14 s (8 atoms, 2,057 k-points) to 1.8 min (40 atoms, 66 k-points, cell with vacuum) on 16 vCPUs, summing to 6.4 min.", "Together these used 4.1 vCPU-hours.", "These runs were for 4 cuts of its faces together."]}}